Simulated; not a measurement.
{"material": "amorphous Al₈₅La₁₅ oxide", "family": "amorphous high-κ oxides", "design": {"base": "Al", "second": "La", "second_percent": 15, "third": null, "third_percent": 0, "fourth": null, "fourth_percent": 0, "nitrogen": 0}, "nominal_atomic_percent": {"Al": 34.0, "La": 6.0, "O": 60.0}, "method": "One cell of this glass, which learned potentials quenched from the melt and DFT then relaxed. One cell's values scatter about the glass's. Springs kept the hot anions from pairing. So fast a quench leaves more disorder than a real glass has, and the composition may really crystallise or unmix. VASP then calculated the cells in r²SCAN+rVV10 at one k-point, without spin. A cell counts as relaxed if no force is over 0.15 eV/Å. A learned potential proposes how the ions follow a strain or a field, and directions in which it slides are pinned. That can leave one cell's modulus a fifth too high. The moduli are Voigt's averages, an upper bound. Neighbours are counted within 1.32 times the cation's usual distance to its three nearest anions, and their means are over the cations. The mean bond length averages each kind of bond's median. The formation energy is from the elements' crystals and molecules, whose runs had their own cutoff and k-meshes, with no correction. The electrons' responses are plain r²SCAN's. The spectrum is of independent electrons on a finer mesh, with the empty bands raised by HSE06's shift. Tauc's line is fitted where α is 30,000 to 200,000 per cm, and no gap is given where it ends well below the cells' lowest transitions. The index is at 633 nm, from ε∞ in a finite field, with that spectrum's dispersion.", "check_against_measurements": {"summary": "Against measurements on dense films and bulk glasses of oxides and oxynitrides, this method's mean error, and its root-mean-square error in a change, were: density 1% low and 5% (45 cases); Young's modulus 18% low and 21% (29 cases); index 1% high and 3% (34 cases); dielectric constant κ 3% low and 37% (76 cases); Tauc gap 13% low and 23% (31 cases, and 1 with no value). Over amorphous materials of all sorts, they were 1% high and 2% for 50 bond lengths, and 1% high and 13% for 53 coordination numbers. No formation energy or thermal conductivity was compared.", "properties": {"density": {"bar": "met", "least_change_taken_as_resolved": "12%"}, "Young's modulus": {"bar": "missed, with an error in a change of 21% (23% among films), against a bar of 11% and 64% for predicting no change", "least_change_taken_as_resolved": "26%"}, "refractive index": {"bar": "missed, with an error in a change of 4.1% among films, against a bar of 3.5% and 19% for predicting no change", "least_change_taken_as_resolved": "7%"}, "dielectric constant κ": {"bar": "missed, with an error in a change of 37% (45% among films), against a bar of 15% and 90% for predicting no change", "least_change_taken_as_resolved": "57%"}, "Tauc gap": {"bar": "missed, with an error in a change of 23%, against a bar of 9% and 39% for predicting no change", "least_change_taken_as_resolved": "26%"}, "mean bond length": {"bar": "missed, with an error in a change of 2.7% among films, against a bar of 2% and 22% for predicting no change", "least_change_taken_as_resolved": "4%"}, "mean coordination number": {"bar": "missed, with an error in a change of 13% (15% among films), against a bar of 10% and 69% for predicting no change", "least_change_taken_as_resolved": "17%"}}}, "atoms_in_the_cell": {"Al": 34, "La": 6, "O": 60}, "density_g_per_cm3": 3.793, "youngs_modulus_gpa": 133.096, "mean_coordination": 4.925, "mean_bond_length_angstrom": 1.958, "formation_energy_ev_per_atom": -3.311, "bulk_modulus_gpa": 111.261, "shear_modulus_gpa": 51.166, "failures": [], "structure_from_the_learned_potential": {"cubic_cell_side_angstrom": 10.598, "positions_angstrom": {"Al": [[9.173, 0.628, 0.904], [10.378, 10.436, 3.605], [1.915, 0.747, 1.798], [4.781, 2.347, 7.547], [10.309, 3.432, 7.433], [3.863, 8.355, 4.692], [1.173, 2.108, 4.459], [5.266, 4.119, 10.189], [9.29, 7.908, 7.951], [3.095, 8.504, 2.225], [2.378, 1.607, 6.814], [8.8, 1.494, 5.765], [0.068, 9.156, 0.613], [2.475, 4.391, 8.419], [0.505, 9.772, 8.215], [7.767, 10.297, 7.766], [0.341, 2.909, 10.382], [2.958, 9.183, 10.078], [6.348, 2.499, 1.478], [3.854, 0.899, 3.895], [9.471, 5.204, 4.803], [2.967, 3.217, 1.832], [8.509, 2.818, 3.296], [2.116, 7.444, 7.279], [5.577, 0.864, 9.876], [8.542, 8.994, 5.024], [0.906, 7.858, 4.454], [3.533, 5.904, 0.542], [4.482, 9.667, 7.682], [6.394, 8.074, 6.308], [8.281, 4.627, 10.398], [8.324, 2.266, 9.144], [6.041, 2.935, 4.578], [8.464, 7.654, 0.51]], "La": [[0.272, 5.585, 2.024], [6.558, 9.925, 2.674], [7.287, 4.877, 6.958], [6.355, 6.01, 2.888], [5.915, 7.242, 9.533], [2.906, 4.62, 5.133]], "O": [[5.874, 3.015, 6.441], [9.338, 9.691, 8.264], [2.356, 7.762, 5.507], [8.38, 7.274, 9.297], [3.183, 8.452, 8.312], [3.628, 4.929, 9.615], [4.114, 7.303, 3.276], [7.821, 2.666, 4.945], [3.225, 3.178, 7.381], [8.738, 9.744, 3.373], [6.875, 3.491, 2.844], [8.302, 1.51, 2.113], [8.067, 10.522, 6.015], [9.674, 4.082, 3.449], [2.501, 4.944, 1.503], [4.714, 8.835, 6.092], [9.693, 4.74, 6.459], [5.552, 1.321, 4.016], [3.262, 7.647, 0.479], [5.874, 6.643, 7.163], [3.859, 9.73, 3.579], [10.241, 7.516, 0.851], [1.439, 0.527, 3.557], [8.337, 7.872, 6.492], [4.735, 3.307, 1.118], [2.752, 9.919, 1.136], [9.974, 4.159, 0.479], [4.51, 10.069, 9.547], [6.815, 8.138, 1.11], [3.39, 1.585, 2.376], [8.902, 9.579, 0.369], [6.84, 8.388, 4.583], [1.641, 2.293, 0.803], [6.351, 9.234, 7.809], [4.926, 4.354, 4.348], [5.997, 0.844, 0.944], [1.386, 0.341, 7.399], [7.336, 3.065, 0.063], [0.195, 6.287, 4.405], [7.796, 5.664, 4.713], [1.814, 3.457, 3.438], [10.419, 9.133, 4.942], [8.854, 3.938, 8.777], [9.991, 1.442, 4.439], [9.166, 1.98, 7.411], [7.147, 0.92, 8.887], [5.081, 2.482, 9.258], [0.136, 0.035, 1.652], [0.968, 2.792, 6.178], [0.957, 3.541, 8.815], [2.933, 1.76, 5.133], [0.475, 7.99, 7.685], [6.562, 5.018, 9.312], [4.09, 0.757, 7.273], [2.25, 5.719, 7.327], [9.703, 1.614, 10.13], [5.239, 5.773, 0.745], [1.487, 8.133, 2.834], [1.148, 9.49, 9.846], [8.14, 5.906, 1.038]]}}, "structure_relaxed_by_dft": {"cubic_cell_side_angstrom": 10.587, "positions_angstrom": {"Al": [[9.156, 0.617, 0.905], [10.366, 10.419, 3.591], [1.916, 0.75, 1.798], [4.773, 2.347, 7.539], [10.293, 3.431, 7.427], [3.864, 8.352, 4.675], [1.163, 2.117, 4.444], [5.273, 4.111, 10.197], [9.283, 7.888, 7.945], [3.096, 8.494, 2.205], [2.371, 1.608, 6.799], [8.799, 1.487, 5.765], [0.08, 9.132, 0.629], [2.473, 4.382, 8.408], [0.494, 9.764, 8.21], [7.755, 10.285, 7.757], [0.342, 2.896, 10.367], [2.953, 9.18, 10.058], [6.37, 2.482, 1.498], [3.859, 0.905, 3.897], [9.466, 5.205, 4.806], [2.975, 3.215, 1.832], [8.521, 2.792, 3.32], [2.115, 7.438, 7.266], [5.567, 0.868, 9.866], [8.535, 8.976, 5.016], [0.909, 7.86, 4.444], [3.526, 5.897, 0.535], [4.477, 9.661, 7.668], [6.384, 8.067, 6.303], [8.267, 4.633, 10.382], [8.311, 2.262, 9.138], [6.044, 2.945, 4.575], [8.452, 7.645, 0.508]], "La": [[0.268, 5.558, 2.024], [6.541, 9.899, 2.667], [7.278, 4.879, 6.957], [6.35, 5.989, 2.878], [5.887, 7.242, 9.53], [2.902, 4.63, 5.119]], "O": [[5.853, 3.036, 6.431], [9.319, 9.673, 8.259], [2.361, 7.744, 5.494], [8.369, 7.249, 9.289], [3.185, 8.442, 8.298], [3.627, 4.918, 9.605], [4.121, 7.304, 3.256], [7.815, 2.665, 4.965], [3.213, 3.169, 7.374], [8.73, 9.714, 3.358], [6.887, 3.484, 2.861], [8.28, 1.51, 2.108], [8.06, 10.506, 6.006], [9.674, 4.071, 3.464], [2.492, 4.937, 1.491], [4.706, 8.828, 6.081], [9.691, 4.751, 6.462], [5.555, 1.332, 4.002], [3.271, 7.642, 0.465], [5.855, 6.636, 7.156], [3.859, 9.729, 3.568], [10.227, 7.492, 0.858], [1.429, 0.539, 3.552], [8.32, 7.867, 6.488], [4.744, 3.294, 1.138], [2.749, 9.914, 1.125], [9.964, 4.153, 0.467], [4.504, 10.059, 9.536], [6.798, 8.128, 1.114], [3.386, 1.585, 2.382], [8.895, 9.553, 0.38], [6.826, 8.372, 4.575], [1.642, 2.286, 0.8], [6.339, 9.225, 7.799], [4.922, 4.36, 4.329], [6.001, 0.838, 0.94], [1.392, 0.342, 7.406], [7.324, 3.068, 0.068], [0.192, 6.291, 4.391], [7.79, 5.659, 4.71], [1.817, 3.469, 3.427], [10.414, 9.134, 4.942], [8.84, 3.934, 8.762], [9.953, 1.453, 4.398], [9.164, 1.968, 7.41], [7.132, 0.922, 8.876], [5.066, 2.484, 9.255], [0.136, 0.04, 1.647], [0.946, 2.775, 6.164], [0.951, 3.533, 8.802], [2.924, 1.761, 5.122], [0.476, 7.982, 7.673], [6.563, 5.019, 9.308], [4.09, 0.758, 7.256], [2.244, 5.714, 7.322], [9.688, 1.607, 10.124], [5.231, 5.752, 0.736], [1.484, 8.145, 2.824], [1.142, 9.466, 9.835], [8.127, 5.899, 1.053]]}}, "run_times": ["melt and quench on the learned potential PET-MAD-S 1.6 (with VASP's single points, to correct its pressure), 6 runs (100 atoms): 4,540 to 6,513 s each on 4 vCPUs (AMD EPYC).", "r²SCAN+rVV10 relaxation in VASP, 6 runs (100 atoms): 309 to 409 s each on 16 vCPUs (AMD EPYC).", "r²SCAN response to a field in VASP, 4 runs (100 atoms): 973 to 1,823 s each on 16 vCPUs (AMD EPYC, Intel Xeon).", "r²SCAN+rVV10 force constants in VASP, 4 runs (100 atoms): 557 to 978 s each on 16 vCPUs (AMD EPYC).", "r²SCAN+rVV10 elastic constants in VASP, 6 runs (100 atoms): 848 to 1,261 s each on 16 vCPUs (AMD EPYC).", "HSE06 levels in VASP, 4 runs (100 atoms): 138 to 303 s each on 16 vCPUs (AMD EPYC).", "r²SCAN optical spectrum in VASP, 4 runs (100 atoms): 475 to 890 s each on 16 vCPUs (AMD EPYC, Intel Xeon)."]}